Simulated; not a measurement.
{"formula": "NbMnSn4", "space_group": "P6_222", "property": "Bader charges", "method": {"name": "r²SCAN, with Bader's analysis of the density", "program": "our DFT code", "known_error": "In our tests on over 100 crystals, our DFT code's and VASP's mean charges of an element differed by 0.01 e in the median, and by about 0.3 e at most, in perchlorates, where our DFT code's match a calculation with all the electrons."}, "notes": ["A Bader charge is not an oxidation state: in a salt it's usually smaller, and in an alloy it also counts how the atoms share the space.", "Our own script averages the atoms' charges, and gives any maximum of the density on a bond between two like atoms of a non-metal or metalloid to those atoms.", "Electrons between the atoms, as in an electride, count as an atom's unless the density has a maximum there.", "The values leave out spin–orbit coupling.", "The remaining notes are on the crystal's structure and ground state.", "r²SCAN puts grey tin, the reference for Sn, about 0.1 eV per atom too far below white tin, the metal (against the real difference in Mehl et al., arXiv:2010.07168). So a metal's formation energy can be about 0.1 eV too high for each Sn atom, as our fit to measured intermetallics also finds, with a wide scatter. That changes its energy above the hull only where elemental Sn is a competing phase.", "A non-collinear magnetic order, of which none was calculated, may be lower.", "r²SCAN can give a metal moments that are too large, or that the real one lacks, and can choose the wrong order."], "values": {"mean_charges_e": {"Nb": 0.62, "Mn": 0.3, "Sn": -0.23}, "mean_basin_volumes_Å3": {"Nb": 16.7, "Mn": 14.4, "Sn": 25.2}}, "structure": {"cell": {"a": 5.7, "c": 14.068}, "sites": [["Nb", "3c", 0.5, 0, 0], ["Mn", "3a", 0, 0, 0], ["Sn", "6f", 0.5, 0, 0.388], ["Sn", "6j", 0.1704, 0.3408, 0.5]], "relaxed_in": "r²SCAN", "starting_structure": "a guess, made by putting other elements into another crystal's structure, and relaxing or resizing it with learned potentials"}, "ground_state": {"method": "r²SCAN", "program": "our DFT code", "energy_above_hull_meV_per_atom": 16, "magnetic_order": "ferromagnetic"}, "run_times": {"this_property": ["Our DFT code, r²SCAN single point with Bader charges (18 atoms, 324 k-points, spin-polarised): 84 s on 16 vCPUs (AMD EPYC)."]}}